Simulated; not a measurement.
{"formula": "Sr3Ca3As4P2", "space_group": "P-62m", "property": "lattice thermal conductivity", "of": {"temperature_K": 300}, "method": {"name": "the phonons' Boltzmann equation with three-phonon, four-phonon and isotope scattering, and wave-like tunnelling between branches, on forces from r²SCAN+rVV10", "program": "The DFT code, phono3py 4.13 and FourPhonon 1.3, with our own scripts for the force constants", "known_error": "In our test of r²SCAN near 300 K on 44 crystals that are bonded in three dimensions, it lay typically 13% above single crystals' measured values and 50% above polycrystals', and one in ten was off by a factor of 2."}, "notes": ["Sr and Ca are ordered here on sites with like surroundings, over which a real sample may mix them at random. The conductivity is the ordered model's. Scattering by disorder is left out, so the disordered alloy's may be several times lower, above all where it mixes unlike masses.", "The conductivity is a mean over directions, for the perfect lattice as it is at 0 K, whether or not that survives to this temperature.", "The force constants were fitted to the forces in 90 randomly displaced supercells, with Born charges found by perturbation theory with r²SCAN.", "The strongest bonds set the cubic forces' share, which says little of a loosely held atom.", "The carriers' medians are weighted by the heat that each mode carries, and that of the free path needn't be the product of the other two. These medians follow whichever modes still carry the heat, so more scattering can raise them.", "Branches are counted from the lowest at each wavevector.", "The phonons' mesh has 891 wavevectors, and a listed mode's share of the heat is that of all its equivalent wavevectors together. The modes nearest Γ also stand for the longer waves that the mesh misses, so their shares, and those of the lowest frequencies, depend on the mesh.", "Tunnelling between branches is in the conductivity, and is left out of the shares of the heat and of the medians.", "Wavevectors q are in the reciprocal axes of the conventional cell."], "caution": "The crystal's structure or ground state is in some doubt; see the notes after the results.", "structure": {"cell": {"a": 7.951, "c": 6.034}, "sites": [["Sr", "3f", 0.3527, 0, 0], ["Ca", "3g", 0.6948, 0, 0.5], ["As", "4h", "1/3", "2/3", 0.2945], ["P", "2e", 0, 0, 0.1931]], "relaxed_in": "r²SCAN+rVV10", "starting_structure": "a calculated one from the Open Quantum Materials Database"}, "values": {"conductivity_W_per_m_K": 3.5, "conductivity_by_axis_W_per_m_K": {"a": 3.5, "b": 3.5, "c": 3.6}, "isotopically_pure_conductivity_W_per_m_K": 3.5, "conductivity_in_100_nm_grains_W_per_m_K": 2.2, "conductivity_by_axis_within_one_100_nm_grain_W_per_m_K": {"a": 2.1, "b": 2.1, "c": 2.4}, "frequency_below_which_heat_is_carried_in_100_nm_grains_cm-1": {"50%": 62, "90%": 127}, "percent_of_heat_by_the_lowest_three_branches_in_100_nm_grains": 68, "lattice_thermal_diffusivity_mm2_per_s": 2.4, "isochoric_heat_capacity_MJ_per_m3_K": 1.43, "heat_carriers": {"median_free_path_nm": 38, "median_speed_km_per_s": 2.7, "median_lifetime_ps": 13, "percent_of_heat_capacity_that_carries_half_the_heat": 0.94}, "frequency_below_which_heat_is_carried_cm-1": {"50%": 50, "90%": 100}, "percent_of_heat_by_frequency_cm-1": {"0 to 20": 7, "20 to 40": 32, "40 to 60": 23, "60 to 80": 18, "80 to 100": 9, "100 to 120": 3, "120 to 140": 2, "over 140": 5}, "percent_of_heat_by_branch": {"1": 25, "2": 22, "3": 32, "4": 3, "5": 3, "6": 3, "7 to 36": 12}, "modes_that_carry_the_most_heat": [{"branch": 3, "at": "q = (1/9, 0, 0)", "equivalent_wavevectors": 6, "frequency_cm-1": 26, "speed_km_per_s": 4.7, "lifetime_ps": 68, "percent_of_heat": 6.9}, {"branch": 2, "at": "q = (1/9, 0, 1/11)", "equivalent_wavevectors": 12, "frequency_cm-1": 21, "speed_km_per_s": 2.8, "lifetime_ps": 110, "percent_of_heat": 6.8}, {"branch": 1, "at": "q = (1/9, 0, 0)", "equivalent_wavevectors": 6, "frequency_cm-1": 14, "speed_km_per_s": 2.7, "lifetime_ps": 160, "percent_of_heat": 5.1}, {"branch": 3, "at": "q = (0, 0, 1/11)", "equivalent_wavevectors": 2, "frequency_cm-1": 25, "speed_km_per_s": 5.0, "lifetime_ps": 110, "percent_of_heat": 4.3}, {"branch": 3, "at": "q = (1/9, 0, 1/11)", "equivalent_wavevectors": 12, "frequency_cm-1": 36, "speed_km_per_s": 4.8, "lifetime_ps": 13, "percent_of_heat": 2.4}, {"branch": 3, "at": "q = (1/9, 1/9, 0)", "equivalent_wavevectors": 6, "frequency_cm-1": 45, "speed_km_per_s": 4.7, "lifetime_ps": 24, "percent_of_heat": 1.7}, {"branch": 3, "at": "q = (2/9, 1/9, 1/11)", "equivalent_wavevectors": 24, "frequency_cm-1": 70, "speed_km_per_s": 3.9, "lifetime_ps": 9.4, "percent_of_heat": 1.6}, {"branch": 3, "at": "q = (2/9, 0, 0)", "equivalent_wavevectors": 6, "frequency_cm-1": 51, "speed_km_per_s": 4.4, "lifetime_ps": 25, "percent_of_heat": 1.5}], "heat_capacity_weighted_anharmonic_linewidth_percent_of_frequency": 1.8, "cubic_forces_at_classical_thermal_displacements_percent_of_harmonic": 20, "four_phonon_percent_of_heat_carrying_phonons_scattering": 4, "tunnelling_percent_of_conductivity": 4}, "ground_state": {"method": "r²SCAN+rVV10", "program": "dft", "energy_above_hull_meV_per_atom": 18, "magnetic_order": "none"}, "notes_on_the_results": {"notes": ["The conductivity would be 4% higher without four-phonon scattering, and unchanged in the relaxation-time approximation.", "Our own correction for the longest sound waves, which phono3py's mesh samples poorly, gives 12% of the conductivity.", "The grains' walls are taken to scatter every phonon. The conductivity in grains includes 0.14 W/(m K) of tunnelling, which was calculated again with the walls' scattering added to the modes' widths. The values by axis within one grain include tunnelling.", "Tunnelling isn't calculated again for the mean values without four-phonon scattering and with one isotope of each element, but is held at 0.14 W/(m K).", "By the fitted force constants, the lowest optical mode at Γ is 98 cm⁻¹, with 50% of its kinetic energy on As and 49% on Sr; and the lowest mode of the waves that double the cell, at M, is 61 cm⁻¹, moving the atoms mostly perpendicular to c, with 52% of its kinetic energy on As, 36% on Sr and 11% on Ca. A mode can be low because its atoms are heavy, so these shares needn't show which atom is held most loosely.", "A separate calculation of its harmonic spectrum, by frozen waves, found no imaginary mode at its own wavevectors.", "The remaining notes are on the crystal's structure and ground state.", "In r²SCAN+rVV10, a gap as narrow as this crystal's is often half the real one, or less."]}, "run_times": {"this_property": ["Drawing of randomly displaced supercells: 2 s on 4 vCPUs (AMD EPYC).", "r²SCAN+rVV10 single point, 94 runs: from 10 s (36 atoms, 18 k-points) to 89 s (60 atoms, 18 k-points) on 16 vCPUs, summing to 53 min.", "r²SCAN DFPT permittivity and Born charges with their ground state (12 atoms, 80 k-points, 175-point k-mesh for the density and further k-points of its own for the field's response): 1.9 min on 16 vCPUs (AMD EPYC).", "phono3py and FourPhonon, phonon Boltzmann transport with three-phonon scattering and randomly sampled four-phonon processes, after a fit of force constants to given forces (12 atoms, 891 three-phonon q-points): 5.1 min on 16 vCPUs (AMD EPYC).", "Together these used 16 vCPU-hours."]}}